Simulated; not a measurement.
{"formula": "K2CdBrCl3", "space_group": "Immm", "property": "refractive index and optical absorption", "method": {"name": "r²SCAN+rVV10 by independent particles, moved to HSE06's gap, without excitons, local fields, phonons or spin–orbit coupling", "program": "dft", "known_error": "In our tests on 54 crystals with direct gaps over 1.2 eV, it missed the refractive index measured below the gap by 3% on average, while Abbe numbers were about a quarter too high, and absorption near the edge was often only half the measured."}, "notes": ["The onsets rest on HSE06's gap, which is too narrow in such halides, and leave out excitons, which lower a real edge and so take back part of that error. In our tests on five, that gap lay from 1.5 eV under the measured edge of absorption to 0.3 above it.", "The remaining notes are on the crystal's structure and ground state.", "The gap of a halide in r²SCAN+rVV10 is typically 25 to 35% too narrow, by our tests."], "structure": {"cell": {"a": 5.19, "b": 5.398, "c": 15.529}, "sites": [["K", "4i", 0, 0, 0.3605], ["Cd", "2a", 0, 0, 0], ["Br", "2d", 0.5, 0, 0.5], ["Cl", "2b", 0, 0.5, 0.5], ["Cl", "4i", 0, 0, 0.1663]], "relaxed_in": "r²SCAN+rVV10", "starting_structure": "a calculated one from the Alexandria database"}, "values": {"refractive_index_at_long_wavelengths": 1.67, "electronic_permittivity": 2.79, "refractive_index_at_589_nm": 1.7, "refractive_index_at_589_nm_by_polarisation": {"along a": 1.69, "along b": 1.72, "along c": 1.69}, "birefringence_at_long_wavelengths": 0.026, "birefringence_at_589_nm": 0.03, "abbe_number": 34, "onset_of_direct_absorption_at_1_per_μm_eV": 4.85, "onset_above_band_gap_eV": 0.64, "onset_of_direct_absorption_at_10_per_μm_eV": 5.31, "direct_absorption_at_589_nm_per_μm": 0, "efficiency_of_an_ideal_solar_cell_0.5_μm_thick_by_direct_absorption_percent": 0.0}, "ground_state": {"method": "r²SCAN+rVV10", "program": "dft", "energy_above_hull_meV_per_atom": 72, "magnetic_order": "none"}, "notes_on_the_results": {"notes": ["Every transition is moved up by 0.74 eV, which makes the least direct gap 4.80 eV, as in HSE06. The band gap in HSE06 is 4.21 eV, and without phonons nothing is absorbed between the two.", "The transition across r²SCAN+rVV10's least direct gap, at Γ, is allowed: its Kane energy 2|p|²/m is 1.18 eV, as a mean over polarisations (0.00 along a, 3.5 along b and 0.00 along c).", "Some polarisation reaches 1 per μm at 4.81 eV, and at 5.02 eV all of them do, a spread of 0.21 eV. By axis, it is first reached at 4.87 eV along a, 4.81 eV along b and 5.02 eV along c.", "Up to 12 eV, the mean ε₂, smoothed by 0.1 eV, has peaks of 2.7 at 7.5 eV, 3.4 at 9.1 eV and 3.6 at 10.1 eV."]}, "run_times": {"this_property": ["HSE06 single point with band energies (7 atoms, 32 k-points, bands at 3 k-points): 15 s on 16 vCPUs (Intel Xeon).", "r²SCAN+rVV10 single point with independent-particle optics (7 atoms, 72 k-points, 72 bands, k·p interpolation between the k-points): 45 s on 4 vCPUs (Intel Xeon).", "r²SCAN+rVV10 single point with independent-particle optics (7 atoms, 72 k-points, 1 k-point for the optics, 19 empty bands): 26 s on 4 vCPUs (Intel Xeon).", "Together these used 8.7 vCPU-minutes."]}}